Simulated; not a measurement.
{"material": "amorphous Si₉₁B₉ oxynitride with 68% N", "family": "silicate glasses and oxynitrides", "design": {"base": "Si", "second": "B", "second_percent": 9, "third": null, "third_percent": 0, "fourth": null, "fourth_percent": 0, "nitrogen": 68}, "nominal_atomic_percent": {"B": 3.66, "N": 40.35, "O": 18.99, "Si": 37.01}, "method": "One cell of this glass, which learned potentials quenched from the melt and DFT then relaxed. One cell's values scatter about the glass's. Springs kept the hot anions from pairing. So fast a quench leaves more disorder than a real glass has, and the composition may really crystallise or unmix. VASP then calculated the cells in r²SCAN+rVV10 at one k-point, without spin. A cell counts as relaxed if no force is over 0.15 eV/Å. A learned potential proposes how the ions follow a strain or a field, and directions in which it slides are pinned. That can leave one cell's modulus a fifth too high. The moduli are Voigt's averages, an upper bound. Neighbours are counted within 1.32 times the cation's usual distance to its three nearest anions, and their means are over the cations. The mean bond length averages each kind of bond's median. The formation energy is from the elements' crystals and molecules, whose runs had their own cutoff and k-meshes, with no correction. The electrons' responses are plain r²SCAN's. The spectrum is of independent electrons on a finer mesh, with the empty bands raised by HSE06's shift. Tauc's line is fitted where α is 30,000 to 200,000 per cm, and no gap is given where it ends well below the cells' lowest transitions. The index is at 633 nm, from ε∞ in a finite field, with that spectrum's dispersion.", "check_against_measurements": {"summary": "Against measurements on dense films and bulk glasses of oxides and oxynitrides, this method's mean error, and its root-mean-square error in a change, were: density 1% low and 5% (45 cases); Young's modulus 18% low and 21% (29 cases); index 1% high and 3% (34 cases); dielectric constant κ 3% low and 37% (76 cases); Tauc gap 13% low and 23% (31 cases, and 1 with no value). Over amorphous materials of all sorts, they were 1% high and 2% for 50 bond lengths, and 1% high and 13% for 53 coordination numbers. No formation energy or thermal conductivity was compared.", "properties": {"density": {"bar": "met", "least_change_taken_as_resolved": "12%"}, "Young's modulus": {"bar": "missed, with an error in a change of 21% (23% among films), against a bar of 11% and 64% for predicting no change", "least_change_taken_as_resolved": "26%"}, "refractive index": {"bar": "missed, with an error in a change of 4.1% among films, against a bar of 3.5% and 19% for predicting no change", "least_change_taken_as_resolved": "7%"}, "dielectric constant κ": {"bar": "missed, with an error in a change of 37% (45% among films), against a bar of 15% and 90% for predicting no change", "least_change_taken_as_resolved": "57%"}, "Tauc gap": {"bar": "missed, with an error in a change of 23%, against a bar of 9% and 39% for predicting no change", "least_change_taken_as_resolved": "26%"}, "mean bond length": {"bar": "missed, with an error in a change of 2.7% among films, against a bar of 2% and 22% for predicting no change", "least_change_taken_as_resolved": "4%"}, "mean coordination number": {"bar": "missed, with an error in a change of 13% (15% among films), against a bar of 10% and 69% for predicting no change", "least_change_taken_as_resolved": "17%"}}}, "atoms_in_the_cell": {"B": 4, "N": 40, "O": 20, "Si": 37}, "density_g_per_cm3": 2.77, "youngs_modulus_gpa": 195.526, "mean_coordination": 3.927, "mean_bond_length_angstrom": 1.694, "formation_energy_ev_per_atom": -1.612, "bulk_modulus_gpa": 121.734, "shear_modulus_gpa": 79.333, "failures": [], "structure_from_the_learned_potential": {"cubic_cell_side_angstrom": 10.569, "positions_angstrom": {"B": [[3.518, 2.259, 10.025], [9.335, 9.928, 4.992], [8.608, 2.538, 6.949], [8.949, 6.627, 9.366]], "N": [[1.171, 5.061, 10.46], [0.477, 2.752, 10.006], [5.914, 5.63, 7.355], [8.86, 4.081, 0.952], [2.001, 9.155, 7.083], [9.655, 6.888, 0.031], [9.48, 6.922, 8.015], [3.278, 4.755, 6.713], [1.353, 7.169, 8.92], [1.569, 7.053, 1.398], [1.201, 3.588, 5.051], [3.0, 3.095, 8.93], [8.195, 9.295, 0.195], [9.802, 9.541, 6.345], [8.501, 1.486, 0.493], [3.825, 9.863, 5.157], [10.247, 9.042, 1.529], [6.997, 3.466, 9.432], [9.893, 0.266, 3.979], [9.636, 2.788, 3.186], [7.407, 1.818, 3.095], [4.76, 2.884, 2.781], [3.892, 7.023, 5.368], [3.338, 2.065, 6.069], [0.824, 4.597, 7.81], [7.319, 8.312, 7.994], [8.743, 7.224, 5.379], [7.673, 6.018, 9.53], [5.571, 9.522, 9.723], [0.867, 6.326, 6.057], [1.004, 4.223, 2.145], [5.126, 6.793, 9.587], [3.875, 7.671, 7.613], [1.886, 9.709, 2.902], [2.061, 1.72, 3.323], [6.205, 5.024, 1.149], [4.455, 0.447, 2.693], [7.074, 0.601, 8.827], [3.73, 5.16, 1.287], [9.105, 2.121, 8.245]], "O": [[9.98, 5.285, 4.046], [3.9, 8.166, 3.168], [4.75, 0.249, 7.42], [3.0, 2.237, 0.74], [5.312, 3.022, 7.444], [4.882, 7.684, 1.16], [7.776, 3.636, 6.842], [5.054, 5.545, 3.53], [8.858, 1.892, 5.76], [3.068, 8.844, 9.915], [0.401, 7.686, 3.787], [10.262, 0.041, 9.727], [4.587, 1.47, 9.792], [8.233, 7.559, 2.54], [0.949, 0.964, 7.85], [8.059, 9.513, 4.581], [5.687, 1.241, 5.003], [1.236, 0.662, 5.466], [0.161, 0.901, 1.544], [6.262, 7.717, 4.228]], "Si": [[8.928, 8.075, 1.126], [4.433, 0.714, 5.909], [5.385, 0.413, 8.894], [3.546, 9.721, 3.435], [4.804, 7.092, 3.974], [0.774, 6.8, 10.466], [8.507, 2.547, 1.85], [6.482, 6.787, 8.523], [0.21, 3.944, 3.635], [0.798, 10.325, 6.74], [9.602, 10.512, 0.66], [1.482, 3.87, 9.188], [4.292, 6.161, 6.817], [5.725, 1.532, 3.386], [3.448, 1.828, 2.272], [5.016, 6.144, 0.578], [10.487, 1.466, 8.985], [4.992, 4.481, 2.302], [2.531, 8.277, 8.473], [8.847, 1.644, 4.154], [7.876, 1.947, 9.484], [3.384, 8.515, 6.155], [2.066, 5.381, 1.436], [10.28, 6.657, 4.825], [0.796, 0.495, 2.987], [3.721, 3.205, 7.312], [4.595, 8.326, 10.249], [1.597, 4.758, 6.249], [0.963, 8.355, 2.403], [7.825, 7.968, 4.09], [0.45, 6.3, 7.727], [8.774, 8.083, 6.937], [7.478, 4.653, 0.037], [7.255, 9.505, 9.37], [6.533, 4.029, 7.802], [0.032, 3.879, 0.687], [1.993, 2.041, 5.018]]}}, "structure_relaxed_by_dft": {"cubic_cell_side_angstrom": 10.557, "positions_angstrom": {"B": [[3.517, 2.262, 10.005], [9.331, 9.925, 4.999], [8.594, 2.529, 6.933], [8.929, 6.64, 9.355]], "N": [[1.192, 5.064, 10.454], [0.476, 2.758, 9.989], [5.895, 5.618, 7.347], [8.858, 4.072, 0.949], [2.016, 9.164, 7.096], [9.645, 6.882, 0.027], [9.46, 6.909, 8.001], [3.27, 4.739, 6.683], [1.349, 7.163, 8.912], [1.575, 7.05, 1.402], [1.182, 3.573, 5.051], [3.01, 3.11, 8.919], [8.199, 9.284, 0.179], [9.799, 9.531, 6.351], [8.498, 1.483, 0.482], [3.823, 9.835, 5.141], [10.244, 9.025, 1.511], [6.991, 3.475, 9.417], [9.876, 0.258, 3.973], [9.611, 2.781, 3.186], [7.39, 1.805, 3.067], [4.756, 2.87, 2.781], [3.884, 7.014, 5.365], [3.34, 2.053, 6.055], [0.83, 4.603, 7.806], [7.299, 8.299, 7.984], [8.726, 7.228, 5.365], [7.657, 6.026, 9.531], [5.561, 9.511, 9.711], [0.855, 6.324, 6.043], [1.003, 4.219, 2.153], [5.1, 6.775, 9.594], [3.869, 7.653, 7.615], [1.888, 9.704, 2.884], [2.058, 1.724, 3.315], [6.204, 5.005, 1.155], [4.447, 0.43, 2.677], [7.066, 0.602, 8.819], [3.737, 5.174, 1.326], [9.095, 2.12, 8.224]], "O": [[9.957, 5.284, 4.031], [3.851, 8.123, 3.157], [4.756, 0.222, 7.4], [3.002, 2.234, 0.736], [5.313, 3.004, 7.43], [4.958, 7.697, 1.185], [7.768, 3.636, 6.823], [5.076, 5.529, 3.554], [8.812, 1.861, 5.745], [3.064, 8.821, 9.94], [0.409, 7.681, 3.78], [10.266, 0.039, 9.701], [4.582, 1.466, 9.771], [8.212, 7.582, 2.544], [0.963, 0.999, 7.827], [8.036, 9.527, 4.597], [5.684, 1.219, 4.985], [1.245, 0.642, 5.444], [0.152, 0.895, 1.548], [6.23, 7.752, 4.214]], "Si": [[8.917, 8.063, 1.121], [4.428, 0.701, 5.895], [5.38, 0.411, 8.877], [3.538, 9.691, 3.421], [4.789, 7.08, 3.972], [0.777, 6.807, 10.462], [8.494, 2.54, 1.841], [6.454, 6.776, 8.518], [0.196, 3.937, 3.635], [0.805, 10.323, 6.742], [9.602, 10.495, 0.65], [1.486, 3.873, 9.178], [4.278, 6.143, 6.807], [5.715, 1.513, 3.369], [3.442, 1.82, 2.267], [5.029, 6.143, 0.604], [10.478, 1.472, 8.968], [4.999, 4.471, 2.32], [2.532, 8.268, 8.482], [8.818, 1.625, 4.139], [7.867, 1.953, 9.467], [3.38, 8.503, 6.159], [2.066, 5.375, 1.444], [10.259, 6.657, 4.81], [0.791, 0.498, 2.992], [3.722, 3.197, 7.294], [4.6, 8.32, 10.261], [1.582, 4.752, 6.24], [0.971, 8.349, 2.398], [7.8, 7.983, 4.094], [0.443, 6.301, 7.713], [8.759, 8.076, 6.934], [7.48, 4.653, 0.038], [7.246, 9.496, 9.352], [6.526, 4.025, 7.786], [0.042, 3.876, 0.69], [1.992, 2.033, 5.01]]}}, "run_times": ["melt and quench on the learned potential PET-MAD-S 1.6 (with VASP's single points, to correct its pressure), 6 runs (101 to 103 atoms): 5,969 to 8,483 s each on 4 vCPUs (AMD EPYC).", "r²SCAN+rVV10 relaxation in VASP, 6 runs (101 to 103 atoms): 183 to 389 s each on 16 vCPUs (AMD EPYC, Intel Xeon).", "r²SCAN response to a field in VASP, 4 runs (101 to 103 atoms): 426 to 1,464 s each on 16 vCPUs (AMD EPYC, Intel Xeon).", "r²SCAN+rVV10 force constants in VASP, 4 runs (101 to 103 atoms): 377 to 600 s each on 16 vCPUs (AMD EPYC, Intel Xeon).", "r²SCAN+rVV10 elastic constants in VASP, 6 runs (101 to 103 atoms): 485 to 775 s each on 16 vCPUs (AMD EPYC, Intel Xeon).", "HSE06 levels in VASP, 4 runs (101 to 103 atoms): 76 to 105 s each on 16 vCPUs (Intel Xeon).", "r²SCAN optical spectrum in VASP, 4 runs (101 to 103 atoms): 302 to 453 s each on 16 vCPUs (AMD EPYC, Intel Xeon)."]}